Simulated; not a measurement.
{"series": "Core levels after adsorption of MeOH on fluorinated crystalline oxides", "what_changes": "the oxide", "about": "These values are gathered from the members' own records, and the series may have further members that aren't given here. A pair of members is compared in the methods that have both. The methods disagree on it if two put it in opposite orders, each by more than any stated margin, and it's otherwise too close to tell if one is within that margin. Signs are counted likewise. A percentage is null where the mean size is within the margin. Agreement between methods doesn't show that they're right.", "quantities": [{"quantity": "O 1s binding energy from the clean face's vacuum level, in eV", "methods_and_checks": ["Plane-wave PAW DFT in VASP 6.6.1, as the difference of total energies with and without a core hole, corrected on a surface for the hole's periodic images. Each functional takes the same structure, which r²SCAN+rVV10 in our DFT code relaxed, mostly from a learned potential's proposal. Each element's binding energies are tied to one measured line, so the functionals' agreement on their size shows little, and it's their changes between members that test them. The runs have a frozen core, and on our test molecules r²SCAN's 2p shifts of Al, Si, P and S were on average 6 to 7% larger than all-electron PySCF's, by up to 0.6 eV, and some metals' were off by as large a share or more. A small shift whose initial- and final-state parts nearly cancel can be off by a larger one. A member with unlike atoms of an element gives the sort that its note names. Unless the quantity names an element, that atom can be of another element from one member to the next, as the one that binds comes first. Outside metals each face has its own zero, its vacuum level, so a change of binding energy between faces includes that of their potentials, and spectra wouldn't show it as it stands. Members can differ in their site and coverage, and their own records have the known errors."], "members": [{"member": "fluorinated anatase TiO₂(101), with 5.2 terminal F and 5.2 bridging F per nm²", "note": "1s of O in MeOH, bonded to H and C, and to Ti of the surface; its sort is unchecked against measurements", "r²SCAN": 539.89, "HSE06": 540.01, "PBEsol": 539.8}, {"member": "fluorinated wurtzite ZnO(10-10), with 11.9 F per nm²", "note": "1s of O in MeOH, bonded to H and C, and to Zn of the surface; its sort is unchecked against measurements", "r²SCAN": 539.01, "HSE06": 539.08, "PBEsol": 538.96}, {"member": "fluorinated monoclinic HfO₂(-111), with 18.3 F per nm²", "note": "1s of O in MeOH, bonded to H and C, and to Hf of the surface; its sort is unchecked against measurements", "r²SCAN": 540.07, "HSE06": 540.12, "PBEsol": 540.03}], "agreement": {"margin": 0.1, "all methods": {"on_each_member's_sign": {"agree": 3, "disagree": 0}, "on_each_pair's_order": {"agree": 3, "disagree": 0}}, "HSE06 against r²SCAN": {"on_each_member's_sign": {"agree": 3, "disagree": 0}, "on_each_pair's_order": {"agree": 3, "disagree": 0}, "mean_difference": 0.08, "mean_absolute_difference_as_percent_of_the_mean_size": 0.0, "mean_absolute_difference_in_changes_between_members_as_percent_of_their_mean_size": 6.6}, "PBEsol against r²SCAN": {"on_each_member's_sign": {"agree": 3, "disagree": 0}, "on_each_pair's_order": {"agree": 3, "disagree": 0}, "mean_difference": -0.06, "mean_absolute_difference_as_percent_of_the_mean_size": 0.0, "mean_absolute_difference_in_changes_between_members_as_percent_of_their_mean_size": 4.7}}}, {"quantity": "shift from free MeOH's O bonded to H and C, in eV", "methods_and_checks": ["Plane-wave PAW DFT in VASP 6.6.1, as the difference of total energies with and without a core hole, corrected on a surface for the hole's periodic images. Each functional takes the same structure, which r²SCAN+rVV10 in our DFT code relaxed, mostly from a learned potential's proposal. Each element's binding energies are tied to one measured line, so the functionals' agreement on their size shows little, and it's their changes between members that test them. The runs have a frozen core, and on our test molecules r²SCAN's 2p shifts of Al, Si, P and S were on average 6 to 7% larger than all-electron PySCF's, by up to 0.6 eV, and some metals' were off by as large a share or more. A small shift whose initial- and final-state parts nearly cancel can be off by a larger one. A member with unlike atoms of an element gives the sort that its note names. Unless the quantity names an element, that atom can be of another element from one member to the next, as the one that binds comes first. Outside metals each face has its own zero, its vacuum level, so a change of binding energy between faces includes that of their potentials, and spectra wouldn't show it as it stands. Members can differ in their site and coverage, and their own records have the known errors."], "members": [{"member": "fluorinated anatase TiO₂(101), with 5.2 terminal F and 5.2 bridging F per nm²", "note": "1s of O in MeOH, bonded to H and C, and to Ti of the surface; counted from free MeOH's O bonded to H and C; its sort is unchecked against measurements", "r²SCAN": 0.79, "HSE06": 0.91, "PBEsol": 0.63}, {"member": "fluorinated wurtzite ZnO(10-10), with 11.9 F per nm²", "note": "1s of O in MeOH, bonded to H and C, and to Zn of the surface; counted from free MeOH's O bonded to H and C; its sort is unchecked against measurements", "r²SCAN": -0.09, "HSE06": -0.02, "PBEsol": -0.22}, {"member": "fluorinated monoclinic HfO₂(-111), with 18.3 F per nm²", "note": "1s of O in MeOH, bonded to H and C, and to Hf of the surface; counted from free MeOH's O bonded to H and C; its sort is unchecked against measurements", "r²SCAN": 0.97, "HSE06": 1.02, "PBEsol": 0.85}], "agreement": {"margin": 0.1, "all methods": {"on_each_member's_sign": {"agree": 2, "disagree": 0, "too_close_to_tell": 1}, "on_each_pair's_order": {"agree": 3, "disagree": 0}}, "HSE06 against r²SCAN": {"on_each_member's_sign": {"agree": 2, "disagree": 0, "too_close_to_tell": 1}, "on_each_pair's_order": {"agree": 3, "disagree": 0}, "mean_difference": 0.08, "mean_absolute_difference_as_percent_of_the_mean_size": 13.0, "mean_absolute_difference_in_changes_between_members_as_percent_of_their_mean_size": 6.6}, "PBEsol against r²SCAN": {"on_each_member's_sign": {"agree": 2, "disagree": 0, "too_close_to_tell": 1}, "on_each_pair's_order": {"agree": 3, "disagree": 0}, "mean_difference": -0.137, "mean_absolute_difference_as_percent_of_the_mean_size": 22.2, "mean_absolute_difference_in_changes_between_members_as_percent_of_their_mean_size": 3.8}}}, {"quantity": "C 1s binding energy from the clean face's vacuum level, in eV", "methods_and_checks": ["Plane-wave PAW DFT in VASP 6.6.1, as the difference of total energies with and without a core hole, corrected on a surface for the hole's periodic images. Each functional takes the same structure, which r²SCAN+rVV10 in our DFT code relaxed, mostly from a learned potential's proposal. Each element's binding energies are tied to one measured line, so the functionals' agreement on their size shows little, and it's their changes between members that test them. The runs have a frozen core, and on our test molecules r²SCAN's 2p shifts of Al, Si, P and S were on average 6 to 7% larger than all-electron PySCF's, by up to 0.6 eV, and some metals' were off by as large a share or more. A small shift whose initial- and final-state parts nearly cancel can be off by a larger one. A member with unlike atoms of an element gives the sort that its note names. Unless the quantity names an element, that atom can be of another element from one member to the next, as the one that binds comes first. Outside metals each face has its own zero, its vacuum level, so a change of binding energy between faces includes that of their potentials, and spectra wouldn't show it as it stands. Members can differ in their site and coverage, and their own records have the known errors."], "members": [{"member": "fluorinated anatase TiO₂(101), with 5.2 terminal F and 5.2 bridging F per nm²", "note": "1s of C in MeOH, bonded to 3 H and O; its sort is unchecked against measurements", "r²SCAN": 292.95, "HSE06": 293.08, "PBEsol": 292.78}, {"member": "fluorinated wurtzite ZnO(10-10), with 11.9 F per nm²", "note": "1s of C in MeOH, bonded to 3 H and O; its sort is unchecked against measurements", "r²SCAN": 292.52, "HSE06": 292.64, "PBEsol": 292.34}, {"member": "fluorinated monoclinic HfO₂(-111), with 18.3 F per nm²", "note": "1s of C in MeOH, bonded to 3 H and O; its sort is unchecked against measurements", "r²SCAN": 292.98, "HSE06": 293.05, "PBEsol": 292.85}], "agreement": {"margin": 0.1, "all methods": {"on_each_member's_sign": {"agree": 3, "disagree": 0}, "on_each_pair's_order": {"agree": 2, "disagree": 0, "too_close_to_tell": 1}}, "HSE06 against r²SCAN": {"on_each_member's_sign": {"agree": 3, "disagree": 0}, "on_each_pair's_order": {"agree": 2, "disagree": 0, "too_close_to_tell": 1}, "mean_difference": 0.107, "mean_absolute_difference_as_percent_of_the_mean_size": 0.0, "mean_absolute_difference_in_changes_between_members_as_percent_of_their_mean_size": 13.0}, "PBEsol against r²SCAN": {"on_each_member's_sign": {"agree": 3, "disagree": 0}, "on_each_pair's_order": {"agree": 2, "disagree": 0, "too_close_to_tell": 1}, "mean_difference": -0.16, "mean_absolute_difference_as_percent_of_the_mean_size": 0.1, "mean_absolute_difference_in_changes_between_members_as_percent_of_their_mean_size": 10.9}}}, {"quantity": "shift from free MeOH's C bonded to 3 H and O, in eV", "methods_and_checks": ["Plane-wave PAW DFT in VASP 6.6.1, as the difference of total energies with and without a core hole, corrected on a surface for the hole's periodic images. Each functional takes the same structure, which r²SCAN+rVV10 in our DFT code relaxed, mostly from a learned potential's proposal. Each element's binding energies are tied to one measured line, so the functionals' agreement on their size shows little, and it's their changes between members that test them. The runs have a frozen core, and on our test molecules r²SCAN's 2p shifts of Al, Si, P and S were on average 6 to 7% larger than all-electron PySCF's, by up to 0.6 eV, and some metals' were off by as large a share or more. A small shift whose initial- and final-state parts nearly cancel can be off by a larger one. A member with unlike atoms of an element gives the sort that its note names. Unless the quantity names an element, that atom can be of another element from one member to the next, as the one that binds comes first. Outside metals each face has its own zero, its vacuum level, so a change of binding energy between faces includes that of their potentials, and spectra wouldn't show it as it stands. Members can differ in their site and coverage, and their own records have the known errors."], "members": [{"member": "fluorinated anatase TiO₂(101), with 5.2 terminal F and 5.2 bridging F per nm²", "note": "1s of C in MeOH, bonded to 3 H and O; counted from free MeOH's C bonded to 3 H and O; its sort is unchecked against measurements", "r²SCAN": 0.45, "HSE06": 0.55, "PBEsol": 0.3}, {"member": "fluorinated wurtzite ZnO(10-10), with 11.9 F per nm²", "note": "1s of C in MeOH, bonded to 3 H and O; counted from free MeOH's C bonded to 3 H and O; its sort is unchecked against measurements", "r²SCAN": 0.02, "HSE06": 0.12, "PBEsol": -0.14}, {"member": "fluorinated monoclinic HfO₂(-111), with 18.3 F per nm²", "note": "1s of C in MeOH, bonded to 3 H and O; counted from free MeOH's C bonded to 3 H and O; its sort is unchecked against measurements", "r²SCAN": 0.47, "HSE06": 0.52, "PBEsol": 0.37}], "agreement": {"margin": 0.1, "all methods": {"on_each_member's_sign": {"agree": 2, "disagree": 1}, "on_each_pair's_order": {"agree": 2, "disagree": 0, "too_close_to_tell": 1}}, "HSE06 against r²SCAN": {"on_each_member's_sign": {"agree": 2, "disagree": 0, "too_close_to_tell": 1}, "on_each_pair's_order": {"agree": 2, "disagree": 0, "too_close_to_tell": 1}, "mean_difference": 0.0833, "mean_absolute_difference_as_percent_of_the_mean_size": 26.6, "mean_absolute_difference_in_changes_between_members_as_percent_of_their_mean_size": 11.1}, "PBEsol against r²SCAN": {"on_each_member's_sign": {"agree": 2, "disagree": 0, "too_close_to_tell": 1}, "on_each_pair's_order": {"agree": 2, "disagree": 0, "too_close_to_tell": 1}, "mean_difference": -0.137, "mean_absolute_difference_as_percent_of_the_mean_size": 43.6, "mean_absolute_difference_in_changes_between_members_as_percent_of_their_mean_size": 13.3}}}, {"quantity": "shift from the substrate's own line, of a surface atom that the species has changed, in eV", "methods_and_checks": ["Plane-wave PAW DFT in VASP 6.6.1, as the difference of total energies with and without a core hole, corrected on a surface for the hole's periodic images. Each functional takes the same structure, which r²SCAN+rVV10 in our DFT code relaxed, mostly from a learned potential's proposal. Each element's binding energies are tied to one measured line, so the functionals' agreement on their size shows little, and it's their changes between members that test them. The runs have a frozen core, and on our test molecules r²SCAN's 2p shifts of Al, Si, P and S were on average 6 to 7% larger than all-electron PySCF's, by up to 0.6 eV, and some metals' were off by as large a share or more. A small shift whose initial- and final-state parts nearly cancel can be off by a larger one. A member with unlike atoms of an element gives the sort that its note names. Unless the quantity names an element, that atom can be of another element from one member to the next, as the one that binds comes first. Outside metals each face has its own zero, its vacuum level, so a change of binding energy between faces includes that of their potentials, and spectra wouldn't show it as it stands. Members can differ in their site and coverage, and their own records have the known errors."], "members": [{"member": "fluorinated anatase TiO₂(101), with 5.2 terminal F and 5.2 bridging F per nm²", "note": "2p3/2 of surface Ti bonded to 2 F and 4 O, and to O of the species; its own record has a doubt; its sort is unchecked against measurements", "r²SCAN": 0.71, "HSE06": 0.71, "PBEsol": 0.69}, {"member": "fluorinated wurtzite ZnO(10-10), with 11.9 F per nm²", "note": "2p3/2 of surface Zn bonded to O and 2 F, and to O of the species; its sort is unchecked against measurements", "r²SCAN": -0.01, "HSE06": -0.04, "PBEsol": -0.02}, {"member": "fluorinated monoclinic HfO₂(-111), with 18.3 F per nm²", "note": "4f7/2 of surface Hf bonded to 3 O and 4 F, and to O of the species; its sort is unchecked against measurements", "r²SCAN": 1.02, "HSE06": 1.06, "PBEsol": 0.96}], "agreement": {"margin": 0.1, "all methods": {"on_each_member's_sign": {"agree": 2, "disagree": 0, "too_close_to_tell": 1}, "on_each_pair's_order": {"agree": 3, "disagree": 0}}, "HSE06 against r²SCAN": {"on_each_member's_sign": {"agree": 2, "disagree": 0, "too_close_to_tell": 1}, "on_each_pair's_order": {"agree": 3, "disagree": 0}, "mean_difference": 0.00333, "mean_absolute_difference_as_percent_of_the_mean_size": 4.0, "mean_absolute_difference_in_changes_between_members_as_percent_of_their_mean_size": 6.8}, "PBEsol against r²SCAN": {"on_each_member's_sign": {"agree": 2, "disagree": 0, "too_close_to_tell": 1}, "on_each_pair's_order": {"agree": 3, "disagree": 0}, "mean_difference": -0.03, "mean_absolute_difference_as_percent_of_the_mean_size": 5.2, "mean_absolute_difference_in_changes_between_members_as_percent_of_their_mean_size": 4.9}}}]}